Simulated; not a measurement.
{"formula": "La2HfSe5", "space_group": "Pnma", "property": "band gap under pressure", "method": {"name": "r²SCAN, from cells of slightly less and more volume with the shape and atoms relaxed, at 0 K", "program": "dft", "known_error": "In our tests of r²SCAN on nine mostly stiff crystals without moments, the gap's dE/d ln V was on average 1.0 eV from the measured one and its dE/dP 7 meV per GPa, though a soft crystal's error per GPa can be many times that."}, "notes": ["The slopes leave out spin–orbit coupling, which can change them.", "The remaining notes are on the crystal's structure and ground state.", "The gap in r²SCAN is typically 20 to 30% too narrow, by our tests."], "caution": "Some of these results are doubtful; see the notes after them.", "structure": {"cell": {"a": 12.05, "b": 8.554, "c": 7.77}, "sites": [["La", "8d", 0.1723, -0.0001, 0.0561], ["Hf", "4c", 0.0086, 0.25, 0.5728], ["Se", "4c", 0.0057, 0.25, 0.9414], ["Se", "4c", 0.1898, 0.25, 0.3593], ["Se", "4c", 0.2929, 0.25, 0.8399], ["Se", "8d", 0.0741, 0.5351, 0.6756]], "relaxed_in": "r²SCAN", "starting_structure": "a calculated one from the Materials Project"}, "values": {"gap_slope_with_pressure_meV_per_GPa": -6.3, "gap_slope_with_log_volume_eV": 0.41, "least_direct_gap_slope_with_log_volume_eV": 0.41, "hydrostatic_bulk_modulus_GPa": 65.8}, "ground_state": {"method": "r²SCAN", "program": "dft", "energy_above_hull_meV_per_atom": 0, "band_gap_eV": 1.1, "band_gap_with_spin_orbit_eV": 1.01, "magnetic_order": "none"}, "notes_on_the_results": {"notes": ["With 2% less and more volume (steps of 0.02 in ln V), and the shape and atoms relaxed, the pressure changes by +1.41 and −1.22 GPa, which is a bulk modulus of 65.8 GPa. Each 1% of volume changes a by 0.54%, b by 0.05% and c by 0.41%.", "The r²SCAN gap changes by −5 meV when squeezed and by +12 meV when stretched, so dE/d ln V is 0.41 eV and dE/dP is −6.3 meV per GPa. The two sides differ, so that slope is rough.", "The gap stays direct, so the least direct gap has nearly the same slope.", "A slope of under 1 eV in the volume is within the method's error, so even its sign is unsure."]}, "run_times": {"this_property": ["r²SCAN relaxation in a fixed cell, 8 runs (32 atoms, 75 k-points): from 50 s (3 steps) to 1.7 min (5 steps) on 16 vCPUs (AMD EPYC), summing to 9.8 min.", "r²SCAN single point with band energies, 3 runs (32 atoms, 18 k-points, bands at 19 k-points): 23 to 34 s each on 16 vCPUs (AMD EPYC), summing to 85 s.", "Together these used 3.0 vCPU-hours."]}}